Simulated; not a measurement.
{"formula": "Ba2LuWO6", "space_group": "R-3m", "property": "electric field gradients and quadrupole couplings", "method": {"name": "r²SCAN+U (U = 3 eV on W)", "program": "dft", "known_error": "In our tests on 74 crystals, none a known magnet or with a U, 83 quadrupole couplings lay typically 10% from the measured ones, but small ones can be far off, and in four salts with nearly degenerate d orbitals Fe's Mössbauer splittings were mostly 1.6 to 3 times too large."}, "notes": ["The gradients are for atoms at rest. Vzz is the tensor's principal value of largest size. A coupling is the size of eQVzz/h, for the isotope's tabulated quadrupole moment Q (Stone, IAEA, INDC(NDS)-0833, 2021).", "Spin–orbit coupling is left out, which can move the gradients at and beside Lu and W. In our tests it moved some heavy elements' by next to nothing, and Bi's in Bi₂Se₃ by over half.", "We haven't compared a gradient at W with measurement, so the known error doesn't cover it.", "The gradients are those of the magnetic state, whose order, uneven filling of the orbitals or slight distortion can give a site a gradient or an asymmetry that the structure's symmetry forbids. Where it makes a site's atoms differ, the largest is given. An NQR line leaves out the hyperfine field of that order, which would split it.", "The remaining notes are on the crystal's structure and ground state.", "The gap in r²SCAN+U may be too narrow, but a U on Mo or W can also open a gap in a crystal that is really a metal.", "The magnetic orders were compared without spin–orbit coupling, which is strong on W, and can change which is lowest.", "r²SCAN+U can choose the wrong magnetic order, or give one to a crystal that really has none.", "A U can give moments to a compound with one d electron that really has none, as it does the metal SrVO₃, and VO₂, whose ions really pair.", "With a U, an order of the d orbitals can distort a crystal far more than it really does."], "caution": "The crystal's structure or ground state is in some doubt; see the notes after the results.", "structure": {"cell": {"a": 5.942, "c": 14.274}, "sites": [["Ba", "6c", 0, 0, 0.2511], ["Lu", "3a", 0, 0, 0], ["W", "3b", 0, 0, 0.5], ["O", "18h", 0.1596, 0.8404, 0.5777]], "relaxed_in": "r²SCAN+U (U = 3 eV on W)", "starting_structure": "a calculated one, made by putting other elements into a structure from the Materials Project or the Crystallography Open Database and relaxing it with the learned potential PET-OMat"}, "values": {"sites": {"Ba": {"Vzz_1e21_V_per_m2": -2.78, "asymmetry": 0.0, "isotope": "137Ba", "quadrupole_coupling_size_MHz": 15.9, "highest_NQR_line_MHz": 7.95}, "Lu": {"Vzz_1e21_V_per_m2": -0.91, "asymmetry": 0.02, "isotope": "175Lu", "quadrupole_coupling_size_MHz": 76.8, "highest_NQR_line_MHz": 16.5}, "W": {"Vzz_1e21_V_per_m2": -29.2, "asymmetry": 0.0}, "O": {"Vzz_1e21_V_per_m2": -1.8, "asymmetry": 0.79, "Vzz_axis": "at 90° to its shortest bond (to W)", "isotope": "17O", "quadrupole_coupling_size_MHz": 1.12, "highest_NQR_line_MHz": 0.305}}}, "ground_state": {"method": "r²SCAN+U", "program": "dft", "energy_above_hull_meV_per_atom": 6, "magnetic_order": "antiferromagnetic"}, "notes_on_the_results": {"notes": ["By Löwdin's projections, O's p orbital along the axis of Vzz holds 1.69 electrons, and the two across it 1.65 each on average. These counts move charge from anions to cations, so they compare only between sites with like neighbours, and to about 0.03 electron. In our tests an imbalance of under 0.2 electron followed the gradient poorly.", "The remaining notes are on the crystal's structure and ground state.", "The crystal's relaxation began in space group I4/mmm with 10 atoms in the primitive cell, and didn't keep that symmetry.", "The lowest calculated mixture of competing phases rests on the fitted energy of W, with which that metal's compounds are usually off by 0.1 eV for each of its atoms, and seldom by over 0.3. Alloys and other metal-rich compounds of W are left out in r²SCAN+U, and one of them might lower the mixture.", "The electrons with a U may settle in several states, and this is the lowest that a search found in this cell."]}, "run_times": {"this_property": ["r²SCAN+U single point with electric field gradients (20 atoms, 147 k-points, spin-polarised): 50 s on 16 vCPUs (Intel Xeon).", "r²SCAN+U single point (20 atoms, 147 k-points, spin-polarised): 51 s on 16 vCPUs (Intel Xeon).", "Together these used 27 vCPU-minutes."]}}